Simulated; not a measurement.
{"formula": "Cs2S2", "space_group": "P4_12_12", "property": "Bader charges", "method": {"name": "r²SCAN+rVV10, with Bader's analysis of the density", "program": "our DFT code", "known_error": "In our tests on over 100 crystals, our DFT code's and VASP's mean charges of an element differed by 0.01 e in the median, and by about 0.3 e at most, in perchlorates, where our DFT code's match a calculation with all the electrons."}, "notes": ["A Bader charge is not an oxidation state: in a salt it's usually smaller, and in an alloy it also counts how the atoms share the space.", "Our own script averages the atoms' charges, and gives any maximum of the density on a bond between two like atoms of a non-metal or metalloid to those atoms.", "The remaining notes are on the crystal's structure and ground state.", "The gap in r²SCAN+rVV10 is typically 20 to 30% too narrow, by our tests."], "structure": {"cell": {"a": 6.277, "c": 16.691}, "sites": [["Cs", "8b", 0.0113, 0.3102, 0.1245], ["S", "8b", 0.0071, 0.1891, 0.7144]], "relaxed_in": "r²SCAN+rVV10", "starting_structure": "a calculated one from the Alexandria database"}, "values": {"mean_charges_e": {"Cs": 0.79, "S": -0.79}, "mean_basin_volumes_Å3": {"Cs": 39.7, "S": 35.4}}, "ground_state": {"method": "r²SCAN+rVV10", "program": "our DFT code", "energy_above_hull_meV_per_atom": 12, "magnetic_order": "none"}, "notes_on_the_results": {"notes": ["The basins leave out 9% of the cell, where the density is under 0.001 electrons per bohr³.", "The remaining notes are on the crystal's structure and ground state.", "The crystal lies 12 meV per atom above another structure of this formula, one built by analogy with a form of CsTe, in space group Pbam."]}, "run_times": {"this_property": ["Our DFT code, r²SCAN+rVV10 single point with Bader charges (16 atoms, 72 k-points): 47 s on 4 vCPUs (Intel Xeon)."]}}